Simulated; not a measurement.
{"material": "amorphous SiO₂/largely crystalline HfO₂ with an oxide layer of 75% P and 25% Ge", "family": "dipole layers between amorphous silica and largely crystalline hafnia", "design": {"dopant": "P", "codopant": "Ge", "share": 25}, "added_cations_1e14_per_cm2": {"Ge": 1.81, "P": 5.44}, "method": "Learned potentials made this structure. NEP89 quenched the two films, and PET-MAD relaxed them, and then, with every mass set to 25 u, melted the middle of the stack at 5000 K, held it at 3200 K for 4.5 ps, cooled it to 1400 K in 9 ps and then to 100 K, and relaxed it. r²SCAN at 500 eV (PAW, Γ point, dipole correction) then relaxed it for up to 12 steps, towards 0.12 eV/Å. Atoms tagged 0 stayed where the potentials put them, and those tagged 2 moved as one body. The undoped stacks' and crystalline oxides' values were calculated beforehand in the DFT code, with the same PAW files. A threshold shift is the vacuum step of a blank, which is the same stack with a layer of HfO₂, less this stack's. In trials with P alone, no chain of bonds joined the silica to the hafnia in 3 of 16 cells. The shift of such a cell is that of two separate faces with the oxide between them, and not of a bonded gate stack.", "check_against_measurements": "This method missed its check: for six elements, differences between mean shifts were 0.32 V off, where 0.25 was allowed and predicting no change gives 0.44. That supports a large change's direction, and not its size. The other quantities are unchecked. No measured shift was compared for Ge. No measured shift was compared for P.", "limits": "There is no silicon channel, gate metal or fixed charge, and the layer was put at the interface by hand. The potentials have no explicit long-range electrostatics. PET-MAD's energies favour large dipoles more than r²SCAN's do, so it probably exaggerates differences between layers. The slab's free faces can set its gap. The melt's height is fixed by an assumed volume for each oxide, which the added thickness mostly repeats.", "note": "This is one small glass. Its step scatters from glass to glass by 0.6 to 1.2 V, depending on the layer, so only the mean of many is a prediction. A state's shares are as the DFT code divides it among the atoms, and another division would give other shares.", "zero_of_the_shifts": "The blank only adds HfO₂ to HfO₂, which should shift nothing, yet its vacuum step lies 0.26 ± 0.05 V from that of the stack with no layer, for an unknown cause. So the zero of these shifts is unsure by about that much, and those from the blank were mostly more negative than the measured ones. This layer's mean shift is negative from the blank and positive from the stack with no layer, so the calculation doesn't show which way it moves a threshold.", "threshold_shift_of_all_cells_V": {"mean": -0.185, "standard_error": 0.107, "cells": 119, "mean_from_the_stack_with_no_layer": 0.08}, "r2SCAN": {"vacuum_step_hafnia_less_silica_eV": 0.165, "slab_gap_eV": 3.606, "highest_filled_state_shares": {"O": 0.95, "Si": 0.0, "Hf": 0.04, "P": 0.0, "Ge": 0.0}, "lowest_empty_state_shares": {"O": 0.53, "Si": 0.09, "Hf": 0.26, "P": 0.02, "Ge": 0.1}, "threshold_shift_V": -1.783, "largest_force_left_eV_per_angstrom": 0.073, "dopants": {"Ge": {"effective_coordination_number": 3.94, "oxygen_bond_angstrom": 1.761, "share_of_its_oxygens_on_Si": 0.12, "share_of_its_oxygens_on_Hf": 0.5}, "P": {"effective_coordination_number": 3.93, "oxygen_bond_angstrom": 1.535, "share_of_its_oxygens_on_Si": 0.22, "share_of_its_oxygens_on_Hf": 0.57}}, "Si_O_Si_bridges": 43, "oxygens_on_one_Si": 10, "O_O_bonds": 0}, "structure_from_the_learned_potentials": {"cell_angstrom": [10.5, 10.5, 30.0], "elements": "O O O O O O Si Si O Si Si O Si Si O O O Si O O O O O Si O Si O O O O O O Si O O Si Si Si O Si O O O O Si O O O Si O O Si Si Si O Si O O O Si O Si O O O Si O O O Si O O O Hf O Hf O O Hf O O O O O Hf Hf O O O O O O Hf O Hf O O O O Hf O O O O O O Hf Hf Hf Hf O O Hf O O O Hf Hf O O O Hf O O O Hf Hf Hf O Hf O O O Hf Hf O O Hf O O O O O Hf O P O O O P O P O P O Ge O O O O O O O P P O Ge O O O O", "tags": "010010110101110000001111100001100101110110010101000011100010001111111111211221122212122212112112111122211112121122222122212122222121121112112111111111111111111111111111111", "positions_angstrom": [[6.141, 8.973, 7.38], [8.733, 2.178, 12.964], [9.391, 1.949, 9.14], [10.166, 5.298, 6.334], [1.19, 7.954, 10.012], [6.963, 2.756, 8.493], [8.306, 3.203, 9.287], [2.226, 8.203, 14.28], [1.742, 6.793, 5.562], [4.76, 8.795, 10.458], [8.683, 5.002, 6.94], [8.951, 0.192, 11.184], [7.288, 2.628, 12.23], [4.758, 9.083, 15.746], [5.403, 3.307, 6.535], [3.148, 7.397, 7.739], [1.824, 9.548, 8.063], [3.17, 6.574, 6.334], [3.683, 3.306, 8.512], [4.172, 9.455, 9.129], [6.358, 8.716, 10.622], [6.199, 1.44, 12.021], [0.171, 8.865, 12.245], [3.612, 3.395, 10.153], [6.783, 7.39, 12.933], [0.199, 6.823, 6.084], [8.494, 9.266, 6.656], [4.538, 7.1, 5.606], [6.724, 8.22, 5.085], [6.153, 9.135, 14.907], [3.94, 1.936, 10.748], [7.877, 6.436, 6.719], [0.592, 8.653, 8.65], [2.193, 4.002, 10.706], [10.077, 9.801, 9.133], [9.038, 0.409, 9.581], [1.104, 7.686, 11.616], [7.324, 8.396, 14.096], [7.638, 0.006, 8.894], [7.131, 7.487, 11.335], [4.171, 0.138, 16.008], [3.407, 5.007, 6.586], [8.854, 4.558, 8.514], [0.053, 3.624, 12.008], [5.357, 8.448, 6.023], [0.682, 6.102, 11.641], [4.016, 9.436, 6.365], [5.865, 7.947, 19.673], [8.147, 7.855, 5.874], [7.968, 3.675, 6.255], [6.979, 1.038, 6.547], [7.304, 10.127, 7.368], [4.596, 0.995, 11.914], [5.254, 5.826, 9.992], [8.272, 9.477, 13.336], [4.506, 4.257, 7.501], [0.11, 7.644, 7.486], [5.345, 5.358, 8.415], [8.663, 7.948, 11.177], [3.329, 9.028, 7.814], [9.567, 7.525, 5.106], [6.842, 2.643, 6.883], [7.819, 3.306, 10.846], [1.25, 7.282, 15.156], [4.379, 9.904, 11.596], [9.148, 9.292, 11.99], [4.675, 4.499, 10.719], [3.775, 1.249, 13.268], [6.75, 6.119, 10.567], [1.339, 4.668, 11.897], [2.341, 7.785, 12.677], [4.37, 7.171, 10.397], [10.365, 3.66, 24.913], [1.185, 6.23, 16.874], [9.516, 9.573, 18.919], [10.363, 10.351, 23.388], [5.114, 9.232, 23.101], [1.887, 5.915, 18.806], [4.949, 6.53, 20.792], [5.113, 6.51, 22.901], [5.114, 3.981, 23.091], [6.862, 3.661, 24.911], [3.338, 0.047, 21.145], [8.613, 9.236, 23.095], [3.176, 9.605, 19.217], [6.864, 5.099, 23.382], [10.366, 6.467, 24.853], [10.361, 1.217, 24.865], [3.286, 2.6, 20.656], [1.613, 9.231, 23.096], [10.369, 7.824, 20.819], [3.199, 5.394, 21.212], [1.613, 7.758, 24.485], [7.098, 0.745, 16.849], [3.16, 4.09, 19.337], [8.614, 3.986, 23.099], [9.271, 1.497, 18.092], [0.82, 1.448, 16.227], [10.313, 2.641, 21.291], [5.16, 1.659, 17.14], [5.121, 1.26, 22.904], [8.614, 6.513, 22.899], [3.361, 8.907, 24.915], [4.752, 0.404, 18.84], [3.172, 7.919, 20.363], [6.123, 2.756, 20.34], [5.313, 1.093, 20.781], [1.614, 2.512, 24.49], [9.058, 9.321, 20.739], [5.113, 7.76, 24.488], [9.697, 9.382, 16.235], [6.674, 5.443, 21.182], [10.366, 5.097, 23.382], [3.364, 6.464, 24.857], [1.618, 6.508, 22.899], [10.362, 8.908, 24.912], [3.364, 10.345, 23.387], [0.318, 10.334, 17.702], [6.863, 6.467, 24.856], [6.864, 8.909, 24.914], [8.615, 1.266, 22.904], [1.567, 1.56, 20.856], [1.616, 3.979, 23.095], [0.42, 4.413, 16.841], [3.365, 3.658, 24.912], [3.365, 5.097, 23.382], [8.613, 7.763, 24.484], [5.115, 2.513, 24.486], [3.366, 1.216, 24.856], [6.936, 4.386, 19.48], [1.61, 1.259, 22.907], [7.045, 5.922, 18.132], [3.902, 2.978, 17.855], [6.864, 10.351, 23.389], [2.316, 1.058, 14.559], [1.064, 3.389, 19.444], [0.181, 5.102, 21.1], [8.614, 2.513, 24.49], [6.489, 5.153, 15.335], [9.016, 4.045, 19.578], [6.868, 1.218, 24.864], [1.688, 0.554, 19.122], [6.642, 3.699, 13.267], [1.507, 6.757, 20.727], [8.651, 2.634, 16.057], [8.038, 1.865, 17.288], [7.703, 8.443, 17.401], [8.305, 7.594, 15.151], [1.755, 9.736, 14.443], [10.184, 2.667, 13.172], [2.155, 4.791, 13.319], [8.915, 8.104, 16.501], [6.981, 2.836, 17.912], [10.321, 3.806, 20.315], [0.688, 1.539, 13.285], [6.347, 7.491, 18.056], [6.906, 10.379, 21.197], [9.804, 7.026, 17.106], [3.747, 8.199, 14.864], [4.983, 8.306, 17.185], [5.585, 2.728, 15.382], [1.822, 8.933, 17.826], [10.293, 3.561, 14.41], [2.998, 4.439, 14.597], [5.892, 4.028, 14.633], [10.454, 0.014, 21.305], [10.402, 2.96, 16.112], [4.439, 4.462, 13.996], [2.845, 5.388, 15.751], [2.596, 3.051, 15.032], [4.882, 5.157, 19.31]]}, "structure_after_r2SCAN": {"cell_angstrom": [10.5, 10.5, 30.0], "elements": "O O O O O O Si Si O Si Si O Si Si O O O Si O O O O O Si O Si O O O O O O Si O O Si Si Si O Si O O O O Si O O O Si O O Si Si Si O Si O O O Si O Si O O O Si O O O Si O O O Hf O Hf O O Hf O O O O O Hf Hf O O O O O O Hf O Hf O O O O Hf O O O O O O Hf Hf Hf Hf O O Hf O O O Hf Hf O O O Hf O O O Hf Hf Hf O Hf O O O Hf Hf O O Hf O O O O O Hf O P O O O P O P O P O Ge O O O O O O O P P O Ge O O O O", "tags": "010010110101110000001111100001100101110110010101000011100010001111111111211221122212122212112112111122211112121122222122212122222121121112112111111111111111111111111111111", "positions_angstrom": [[6.141, 8.973, 7.38], [8.735, 2.106, 12.907], [9.391, 1.949, 9.14], [10.166, 5.298, 6.334], [1.192, 7.903, 9.966], [6.963, 2.756, 8.493], [8.309, 3.201, 9.284], [2.232, 8.085, 14.172], [1.742, 6.793, 5.562], [4.79, 8.757, 10.429], [8.683, 5.002, 6.94], [8.976, 0.161, 11.172], [7.301, 2.589, 12.202], [4.732, 9.01, 15.618], [5.403, 3.307, 6.535], [3.148, 7.397, 7.739], [1.824, 9.548, 8.063], [3.17, 6.574, 6.334], [3.683, 3.306, 8.512], [4.172, 9.455, 9.129], [6.393, 8.662, 10.491], [6.22, 1.398, 11.993], [0.18, 8.779, 12.205], [3.635, 3.349, 10.147], [6.77, 7.35, 12.816], [0.199, 6.823, 6.084], [8.494, 9.266, 6.656], [4.538, 7.1, 5.606], [6.724, 8.22, 5.085], [6.128, 9.077, 14.782], [3.984, 1.88, 10.693], [7.877, 6.436, 6.719], [0.592, 8.653, 8.65], [2.203, 3.928, 10.666], [10.077, 9.801, 9.133], [9.041, 0.408, 9.58], [1.094, 7.595, 11.558], [7.305, 8.328, 13.999], [7.638, 0.006, 8.894], [7.161, 7.449, 11.238], [4.117, 0.058, 15.858], [3.407, 5.007, 6.586], [8.854, 4.558, 8.514], [0.045, 3.522, 11.919], [5.357, 8.448, 6.023], [0.649, 6.016, 11.555], [4.016, 9.436, 6.365], [5.904, 7.916, 19.52], [8.147, 7.855, 5.874], [7.968, 3.675, 6.255], [6.979, 1.038, 6.547], [7.304, 10.127, 7.368], [4.624, 0.95, 11.878], [5.265, 5.788, 9.996], [8.271, 9.413, 13.272], [4.506, 4.257, 7.501], [0.11, 7.644, 7.486], [5.345, 5.358, 8.415], [8.688, 7.922, 11.086], [3.329, 9.028, 7.814], [9.567, 7.525, 5.106], [6.842, 2.643, 6.883], [7.816, 3.297, 10.83], [1.24, 7.153, 15.008], [4.452, 9.85, 11.585], [9.169, 9.243, 11.947], [4.689, 4.459, 10.714], [3.762, 1.201, 13.195], [6.783, 6.068, 10.498], [1.313, 4.586, 11.834], [2.363, 7.669, 12.567], [4.39, 7.138, 10.383], [10.334, 3.693, 24.721], [1.154, 6.11, 16.738], [9.426, 9.574, 18.74], [10.332, 10.384, 23.195], [5.083, 9.266, 22.908], [1.89, 5.864, 18.628], [4.925, 6.519, 20.612], [5.082, 6.544, 22.709], [5.083, 4.014, 22.899], [6.831, 3.694, 24.718], [3.29, 0.036, 20.962], [8.582, 9.269, 22.902], [3.136, 9.586, 19.068], [6.832, 5.132, 23.189], [10.335, 6.5, 24.66], [10.33, 1.25, 24.672], [3.265, 2.566, 20.46], [1.582, 9.264, 22.904], [10.377, 7.857, 20.614], [3.179, 5.376, 21.022], [1.582, 7.792, 24.292], [7.092, 0.661, 16.747], [3.167, 4.072, 19.169], [8.584, 4.019, 22.906], [9.29, 1.519, 17.902], [0.806, 1.33, 16.08], [10.272, 2.661, 21.142], [5.152, 1.597, 17.021], [5.09, 1.293, 22.711], [8.583, 6.546, 22.706], [3.33, 8.94, 24.723], [4.719, 0.356, 18.67], [3.171, 7.891, 20.181], [6.062, 2.736, 20.106], [5.265, 1.086, 20.611], [1.583, 2.545, 24.297], [9.012, 9.326, 20.577], [5.082, 7.793, 24.295], [9.713, 9.258, 16.065], [6.653, 5.422, 20.987], [10.335, 5.13, 23.189], [3.333, 6.497, 24.664], [1.587, 6.541, 22.706], [10.331, 8.941, 24.719], [3.332, 10.378, 23.194], [0.29, 10.246, 17.556], [6.832, 6.5, 24.663], [6.833, 8.942, 24.721], [8.584, 1.298, 22.711], [1.508, 1.561, 20.669], [1.584, 4.012, 22.902], [0.394, 4.291, 16.735], [3.334, 3.691, 24.72], [3.334, 5.13, 23.19], [8.582, 7.796, 24.291], [5.084, 2.546, 24.293], [3.335, 1.249, 24.664], [6.92, 4.369, 19.301], [1.579, 1.292, 22.714], [7.044, 5.883, 17.947], [3.909, 2.932, 17.691], [6.833, 10.384, 23.196], [2.324, 0.93, 14.499], [1.042, 3.362, 19.292], [0.155, 5.117, 20.898], [8.583, 2.546, 24.298], [6.382, 5.094, 15.279], [8.999, 4.036, 19.396], [6.837, 1.251, 24.672], [1.637, 0.514, 18.949], [6.658, 3.685, 13.203], [1.483, 6.755, 20.551], [8.612, 2.525, 15.844], [8.016, 1.812, 17.119], [7.698, 8.385, 17.224], [8.281, 7.476, 15.009], [1.769, 9.62, 14.309], [10.201, 2.559, 13.09], [2.116, 4.704, 13.25], [8.909, 8.001, 16.35], [6.977, 2.805, 17.722], [10.295, 3.804, 20.146], [0.68, 1.414, 13.17], [6.349, 7.449, 17.903], [6.866, 10.388, 21.007], [9.774, 6.909, 16.96], [3.751, 8.08, 14.75], [4.971, 8.26, 17.057], [5.583, 2.623, 15.235], [1.783, 8.862, 17.686], [10.342, 3.453, 14.318], [2.974, 4.323, 14.507], [5.852, 3.958, 14.545], [10.413, 0.029, 21.105], [10.364, 2.835, 16.021], [4.404, 4.342, 13.877], [2.842, 5.276, 15.658], [2.576, 2.938, 14.939], [4.87, 5.158, 19.117]]}, "run_times": ["melt and quench of 2 cells with the learned potential PET-MAD, 64 runs (171 atoms): 2,592 to 8,457 s each on 4 vCPUs (AMD EPYC, Intel Xeon).", "r²SCAN relaxation, 127 runs (171 atoms): 116 to 1,870 s each on 16 vCPUs (AMD EPYC, Intel Xeon).", "HSE06 single point, 4 runs (171 atoms): 499 to 594 s each on 16 vCPUs (AMD EPYC)."]}